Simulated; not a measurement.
{"material": "amorphous Zr₀.₆La₀.₄O₁.₈ on GaN", "family": "amorphous insulators on GaN and silicon carbide", "design": {"channel": "GaN", "host": "Zr", "guest": "La", "share": 0.4, "nitrogen": 0}, "what": "one periodic stack of amorphous Zr₀.₆La₀.₄O₁.₈ and GaN(0001), with two interfaces", "formula": "Ga120La14Zr21H18N120O72", "method": "Quenched from the melt with the learned potential PET-MAD, and partly relaxed in r²SCAN with the channel's inner planes held. The barriers use this stack's line-up, HSE06 edges for the channel, and dielectric-dependent PBE0 edges for the vibrating glass. The channel is two mirrored halves, whose backs are capped with hydrogen and face each other across a gap.", "check_against_measurements": {"summary": "Barriers for holes were compared with 18 photoemission values from three groups, mostly of simple oxides on GaN. A change of insulator within one group's values was 0.63 eV off, against 1.03 eV for predicting no change, but among the metal oxides alone it was hardly better than predicting no change. Barriers for electrons failed the same check (1.6 eV off, no better than no change), and oxynitrides, the interface's own dipole and the other properties are unchecked.", "properties": {"barrier for holes": {"bar": "missed, with an error in a change of 0.63 eV, where 0.5 was allowed and predicting no change gives 1.03", "least_change_taken_as_resolved": "0.65 eV"}}, "failed": {"barrier for electrons": "an error in a change of 1.63 eV, against a bar of 0.50 and 1.60 for predicting no change"}}, "known_limit": "Against 12 measured cases on GaN and SiC, ten of this method's conduction edges were within about 0.8 eV, as often high as low. MgO's was about 3 eV too low, and that of an oxide of Al and Ti 1.5 eV too high. So a change in the barrier for electrons between insulators was no better than predicting none.", "caveats": ["By our own rule, a cell is partly crystallised if its cations' strongest Bragg peak is over half a perfect crystal's. Glassy ones have 0.15 to 0.4 of it, and some lie between.", "The hybrid's gaps of these glasses can miss those of real films by about 2 eV either way. Silica's is 9.9 eV against a measured 8.9 (Afanas'ev and Stesmans, 2000), and MgO's barriers on GaN are 2.3 eV for holes and 0.1 for electrons, against a measured 1.2 and 2.8 (Supardan and colleagues, 2019)."], "against_photoemission": "This very pair wasn't compared. In the check's ZrO₂ on GaN, the insulator's conduction edge over the channel's valence edge is 0.32 eV below one group's measured value, and the barrier for holes is 0.75 eV above one group's measured value. This design may miss by another amount.", "quench_ps": 13.8, "partly_crystallised": false, "strongest_bragg_peak_of_the_cations": 0.265, "barriers_ev": {"electrons": 1.612, "holes": 0.766}, "r2scan_gap_at_one_k_point_ev": 1.883, "largest_force_left_ev_angstrom": 0.088, "structure_from_learned_potential": {"lattice_angstrom": [[9.567, 5.524, 0.0], [-9.567, 5.524, 0.0], [0.0, 0.0, 45.578]], "sites_fractional": [["Ga", 0.0131, 0.5162, 0.616], ["Ga", 0.1677, 0.8383, 0.6133], ["Ga", 0.0016, 0.005, 0.6149], ["Ga", 0.1678, 0.3343, 0.6155], ["Ga", 0.3454, 0.6625, 0.6142], ["Ga", 0.3365, 0.1702, 0.6157], ["Ga", 0.5036, 0.4963, 0.6179], ["Ga", 0.6679, 0.8352, 0.618], ["Ga", 0.4914, 0.9901, 0.6148], ["Ga", 0.6732, 0.3328, 0.6165], ["Ga", 0.8303, 0.6677, 0.616], ["Ga", 0.8287, 0.1625, 0.6156], ["N", 0.1799, 0.6758, 0.601], ["N", 0.3329, 0.0039, 0.601], ["N", 0.169, 0.1686, 0.6014], ["N", 0.3371, 0.4935, 0.6013], ["N", 0.505, 0.8324, 0.6005], ["N", 0.5059, 0.3332, 0.6019], ["N", 0.6644, 0.6669, 0.6024], ["N", 0.834, 0.9996, 0.6018], ["N", 0.6615, 0.161, 0.6019], ["N", 0.8388, 0.5041, 0.6027], ["N", 0.9987, 0.8347, 0.6015], ["N", 0.9989, 0.3373, 0.6032], ["Ga", 0.1686, 0.6678, 0.5583], ["Ga", 0.3338, 0.0012, 0.5582], ["Ga", 0.1673, 0.1671, 0.5586], ["Ga", 0.3344, 0.499, 0.5586], ["Ga", 0.5014, 0.8333, 0.5583], ["Ga", 0.501, 0.3338, 0.5591], ["Ga", 0.6657, 0.6667, 0.5594], ["Ga", 0.8327, 0.9992, 0.5588], ["Ga", 0.6658, 0.1659, 0.5589], ["Ga", 0.8338, 0.5004, 0.5591], ["Ga", 0.9993, 0.8335, 0.5585], ["Ga", 0.9997, 0.3338, 0.5593], ["N", 0.0, 0.5, 0.5446], ["N", 0.1667, 0.8333, 0.5446], ["N", 0.0, 0.0, 0.5446], ["N", 0.1667, 0.3333, 0.5446], ["N", 0.3333, 0.6667, 0.5446], ["N", 0.3333, 0.1667, 0.5446], ["N", 0.5, 0.5, 0.5446], ["N", 0.6667, 0.8333, 0.5446], ["N", 0.5, 0.0, 0.5446], ["N", 0.6667, 0.3333, 0.5446], ["N", 0.8333, 0.6667, 0.5446], ["N", 0.8333, 0.1667, 0.5446], ["Ga", 0.0, 0.5, 0.5016], ["Ga", 0.1667, 0.8333, 0.5016], ["Ga", 0.0, 0.0, 0.5016], ["Ga", 0.1667, 0.3333, 0.5016], ["Ga", 0.3333, 0.6667, 0.5016], ["Ga", 0.3333, 0.1667, 0.5016], ["Ga", 0.5, 0.5, 0.5016], ["Ga", 0.6667, 0.8333, 0.5016], ["Ga", 0.5, 0.0, 0.5016], ["Ga", 0.6667, 0.3333, 0.5016], ["Ga", 0.8333, 0.6667, 0.5016], ["Ga", 0.8333, 0.1667, 0.5016], ["N", 0.1667, 0.6667, 0.4876], ["N", 0.3333, 1.0, 0.4876], ["N", 0.1667, 0.1667, 0.4876], ["N", 0.3333, 0.5, 0.4876], ["N", 0.5, 0.8333, 0.4876], ["N", 0.5, 0.3333, 0.4876], ["N", 0.6667, 0.6667, 0.4876], ["N", 0.8333, 1.0, 0.4876], ["N", 0.6667, 0.1667, 0.4876], ["N", 0.8333, 0.5, 0.4876], ["N", 0.0, 0.8333, 0.4876], ["N", 1.0, 0.3333, 0.4876], ["Ga", 0.1667, 0.6667, 0.4446], ["Ga", 0.3333, 1.0, 0.4446], ["Ga", 0.1667, 0.1667, 0.4446], ["Ga", 0.3333, 0.5, 0.4446], ["Ga", 0.5, 0.8333, 0.4446], ["Ga", 0.5, 0.3333, 0.4446], ["Ga", 0.6667, 0.6667, 0.4446], ["Ga", 0.8333, 1.0, 0.4446], ["Ga", 0.6667, 0.1667, 0.4446], ["Ga", 0.8333, 0.5, 0.4446], ["Ga", 0.0, 0.8333, 0.4446], ["Ga", 1.0, 0.3333, 0.4446], ["N", 0.0, 0.5, 0.4306], ["N", 0.1667, 0.8333, 0.4306], ["N", 0.0, 0.0, 0.4306], ["N", 0.1667, 0.3333, 0.4306], ["N", 0.3333, 0.6667, 0.4306], ["N", 0.3333, 0.1667, 0.4306], ["N", 0.5, 0.5, 0.4306], ["N", 0.6667, 0.8333, 0.4306], ["N", 0.5, 0.0, 0.4306], ["N", 0.6667, 0.3333, 0.4306], ["N", 0.8333, 0.6667, 0.4306], ["N", 0.8333, 0.1667, 0.4306], ["Ga", 0.0, 0.5, 0.3877], ["Ga", 0.1667, 0.8333, 0.3877], ["Ga", 0.0, 0.0, 0.3877], ["Ga", 0.1667, 0.3333, 0.3877], ["Ga", 0.3333, 0.6667, 0.3877], ["Ga", 0.3333, 0.1667, 0.3877], ["Ga", 0.5, 0.5, 0.3877], ["Ga", 0.6667, 0.8333, 0.3877], ["Ga", 0.5, 0.0, 0.3877], ["Ga", 0.6667, 0.3333, 0.3877], ["Ga", 0.8333, 0.6667, 0.3877], ["Ga", 0.8333, 0.1667, 0.3877], ["N", 0.1667, 0.6667, 0.3736], ["N", 0.3333, 1.0, 0.3736], ["N", 0.1667, 0.1667, 0.3736], ["N", 0.3333, 0.5, 0.3736], ["N", 0.5, 0.8333, 0.3736], ["N", 0.5, 0.3333, 0.3736], ["N", 0.6667, 0.6667, 0.3736], ["N", 0.8333, 1.0, 0.3736], ["N", 0.6667, 0.1667, 0.3736], ["N", 0.8333, 0.5, 0.3736], ["N", 0.0, 0.8333, 0.3736], ["N", 1.0, 0.3333, 0.3736], ["H", 0.3333, 1.0, 0.3512], ["H", 0.1667, 0.1667, 0.3512], ["H", 0.3333, 0.5, 0.3512], ["H", 0.5, 0.8333, 0.3512], ["H", 0.6667, 0.6667, 0.3512], ["H", 0.6667, 0.1667, 0.3512], ["H", 0.8333, 0.5, 0.3512], ["H", 0.0, 0.8333, 0.3512], ["H", 1.0, 0.3333, 0.3512], ["Ga", 0.0051, 0.5035, 0.0027], ["Ga", 0.1725, 0.8354, 0.001], ["Ga", 0.9999, 0.0048, 0.9986], ["Ga", 0.1653, 0.3314, 0.999], ["Ga", 0.3437, 0.6745, 0.0007], ["Ga", 0.3319, 0.1662, 0.0], ["Ga", 0.5006, 0.503, 0.0079], ["Ga", 0.6698, 0.8412, 0.9965], ["Ga", 0.5029, 0.0035, 0.0014], ["Ga", 0.6701, 0.332, 0.0014], ["Ga", 0.8233, 0.6579, 0.9997], ["Ga", 0.8335, 0.1673, 0.0016], ["N", 0.1732, 0.6692, 0.0147], ["N", 0.3341, 0.0032, 0.0151], ["N", 0.1665, 0.1663, 0.0142], ["N", 0.3317, 0.5003, 0.014], ["N", 0.5073, 0.8387, 0.0146], ["N", 0.5015, 0.3348, 0.0136], ["N", 0.665, 0.6731, 0.0143], ["N", 0.8341, 0.0003, 0.0139], ["N", 0.6689, 0.1679, 0.0158], ["N", 0.8357, 0.5003, 0.0151], ["N", 0.9978, 0.8318, 0.0114], ["N", 0.0024, 0.3346, 0.0145], ["Ga", 0.1678, 0.6674, 0.0574], ["Ga", 0.3335, 0.0003, 0.0574], ["Ga", 0.1662, 0.166, 0.0568], ["Ga", 0.3309, 0.4997, 0.0577], ["Ga", 0.5019, 0.8344, 0.057], ["Ga", 0.5001, 0.3315, 0.0577], ["Ga", 0.6685, 0.6702, 0.0576], ["Ga", 0.8332, 0.9994, 0.0566], ["Ga", 0.6671, 0.1664, 0.0578], ["Ga", 0.8339, 0.5003, 0.0575], ["Ga", 0.9998, 0.8337, 0.0558], ["Ga", 0.0003, 0.333, 0.0573], ["N", 0.0, 0.5, 0.071], ["N", 0.1667, 0.8333, 0.071], ["N", 0.0, 0.0, 0.071], ["N", 0.1667, 0.3333, 0.071], ["N", 0.3333, 0.6667, 0.071], ["N", 0.3333, 0.1667, 0.071], ["N", 0.5, 0.5, 0.071], ["N", 0.6667, 0.8333, 0.071], ["N", 0.5, 0.0, 0.071], ["N", 0.6667, 0.3333, 0.071], ["N", 0.8333, 0.6667, 0.071], ["N", 0.8333, 0.1667, 0.071], ["Ga", 0.0, 0.5, 0.114], ["Ga", 0.1667, 0.8333, 0.114], ["Ga", 0.0, 0.0, 0.114], ["Ga", 0.1667, 0.3333, 0.114], ["Ga", 0.3333, 0.6667, 0.114], ["Ga", 0.3333, 0.1667, 0.114], ["Ga", 0.5, 0.5, 0.114], ["Ga", 0.6667, 0.8333, 0.114], ["Ga", 0.5, 0.0, 0.114], ["Ga", 0.6667, 0.3333, 0.114], ["Ga", 0.8333, 0.6667, 0.114], ["Ga", 0.8333, 0.1667, 0.114], ["N", 0.1667, 0.6667, 0.128], ["N", 0.3333, 1.0, 0.128], ["N", 0.1667, 0.1667, 0.128], ["N", 0.3333, 0.5, 0.128], ["N", 0.5, 0.8333, 0.128], ["N", 0.5, 0.3333, 0.128], ["N", 0.6667, 0.6667, 0.128], ["N", 0.8333, 1.0, 0.128], ["N", 0.6667, 0.1667, 0.128], ["N", 0.8333, 0.5, 0.128], ["N", 0.0, 0.8333, 0.128], ["N", 1.0, 0.3333, 0.128], ["Ga", 0.1667, 0.6667, 0.1709], ["Ga", 0.3333, 1.0, 0.1709], ["Ga", 0.1667, 0.1667, 0.1709], ["Ga", 0.3333, 0.5, 0.1709], ["Ga", 0.5, 0.8333, 0.1709], ["Ga", 0.5, 0.3333, 0.1709], ["Ga", 0.6667, 0.6667, 0.1709], ["Ga", 0.8333, 1.0, 0.1709], ["Ga", 0.6667, 0.1667, 0.1709], ["Ga", 0.8333, 0.5, 0.1709], ["Ga", 0.0, 0.8333, 0.1709], ["Ga", 1.0, 0.3333, 0.1709], ["N", 0.0, 0.5, 0.185], ["N", 0.1667, 0.8333, 0.185], ["N", 0.0, 0.0, 0.185], ["N", 0.1667, 0.3333, 0.185], ["N", 0.3333, 0.6667, 0.185], ["N", 0.3333, 0.1667, 0.185], ["N", 0.5, 0.5, 0.185], ["N", 0.6667, 0.8333, 0.185], ["N", 0.5, 0.0, 0.185], ["N", 0.6667, 0.3333, 0.185], ["N", 0.8333, 0.6667, 0.185], ["N", 0.8333, 0.1667, 0.185], ["Ga", 0.0, 0.5, 0.2279], ["Ga", 0.1667, 0.8333, 0.2279], ["Ga", 0.0, 0.0, 0.2279], ["Ga", 0.1667, 0.3333, 0.2279], ["Ga", 0.3333, 0.6667, 0.2279], ["Ga", 0.3333, 0.1667, 0.2279], ["Ga", 0.5, 0.5, 0.2279], ["Ga", 0.6667, 0.8333, 0.2279], ["Ga", 0.5, 0.0, 0.2279], ["Ga", 0.6667, 0.3333, 0.2279], ["Ga", 0.8333, 0.6667, 0.2279], ["Ga", 0.8333, 0.1667, 0.2279], ["N", 0.1667, 0.6667, 0.242], ["N", 0.3333, 1.0, 0.242], ["N", 0.1667, 0.1667, 0.242], ["N", 0.3333, 0.5, 0.242], ["N", 0.5, 0.8333, 0.242], ["N", 0.5, 0.3333, 0.242], ["N", 0.6667, 0.6667, 0.242], ["N", 0.8333, 1.0, 0.242], ["N", 0.6667, 0.1667, 0.242], ["N", 0.8333, 0.5, 0.242], ["N", 0.0, 0.8333, 0.242], ["N", 1.0, 0.3333, 0.242], ["H", 0.3333, 1.0, 0.2644], ["H", 0.1667, 0.1667, 0.2644], ["H", 0.3333, 0.5, 0.2644], ["H", 0.5, 0.8333, 0.2644], ["H", 0.6667, 0.6667, 0.2644], ["H", 0.6667, 0.1667, 0.2644], ["H", 0.8333, 0.5, 0.2644], ["H", 0.0, 0.8333, 0.2644], ["H", 1.0, 0.3333, 0.2644], ["O", 0.3322, 0.8022, 0.7104], ["Zr", 0.0712, 0.985, 0.8722], ["La", 0.8642, 0.6068, 0.8707], ["O", 0.7945, 0.4542, 0.9108], ["Zr", 0.3948, 0.5235, 0.8797], ["O", 0.1561, 0.8375, 0.6555], ["O", 0.3531, 0.3099, 0.71], ["O", 0.014, 0.0173, 0.8303], ["O", 0.7204, 0.9325, 0.7244], ["Zr", 0.8434, 0.0551, 0.9282], ["O", 0.4876, 0.7579, 0.8738], ["O", 0.0191, 0.5086, 0.961], ["O", 0.6338, 0.4536, 0.7152], ["O", 0.3248, 0.4074, 0.7801], ["Zr", 0.9583, 0.8195, 0.8066], ["Zr", 0.3674, 0.0146, 0.9337], ["O", 0.4652, 0.7584, 0.814], ["Zr", 0.0009, 0.8459, 0.6759], ["O", 0.3605, 0.8428, 0.9147], ["O", 0.3598, 0.6451, 0.6546], ["O", 0.3393, 0.186, 0.6569], ["La", 0.9489, 0.9897, 0.7395], ["O", 0.5462, 0.6186, 0.9127], ["La", 0.6173, 0.2045, 0.7845], ["O", 0.0504, 0.2206, 0.7123], ["O", 0.8843, 0.2514, 0.9065], ["O", 0.6859, 0.8674, 0.9557], ["O", 0.4037, 0.2047, 0.7632], ["O", 0.7748, 0.6716, 0.8292], ["La", 0.0981, 0.3824, 0.7517], ["O", 0.1617, 0.5422, 0.7921], ["Zr", 0.9621, 0.4814, 0.8079], ["O", 0.6762, 0.0241, 0.8062], ["O", 0.4875, 0.179, 0.9083], ["O", 0.8876, 0.7605, 0.7144], ["O", 0.2683, 0.1242, 0.8568], ["La", 0.323, 0.9988, 0.7337], ["O", 0.2743, 0.5797, 0.907], ["O", 0.9042, 0.8207, 0.8929], ["O", 0.5142, 0.614, 0.7398], ["O", 0.3354, 0.3469, 0.905], ["La", 0.5765, 0.4175, 0.9256], ["La", 0.856, 0.5507, 0.74], ["O", 0.3307, 0.1667, 0.9593], ["Zr", 0.5197, 0.7836, 0.9227], ["O", 0.8263, 0.889, 0.7863], ["La", 0.2396, 0.7294, 0.8658], ["Zr", 0.8487, 0.3569, 0.939], ["O", 0.184, 0.003, 0.9129], ["O", 0.2494, 0.5244, 0.8506], ["O", 0.81, 0.1499, 0.6559], ["O", 0.6616, 0.844, 0.6583], ["Zr", 0.1963, 0.656, 0.9361], ["O", 0.6362, 0.4613, 0.7766], ["Zr", 0.5911, 0.9454, 0.8497], ["La", 0.2474, 0.1703, 0.802], ["O", 0.1891, 0.8284, 0.9604], ["Zr", 0.1916, 0.1948, 0.9308], ["O", 0.0007, 0.4788, 0.7203], ["La", 0.625, 0.0132, 0.6853], ["La", 0.574, 0.8404, 0.7649], ["O", 0.9924, 0.0157, 0.9575], ["Zr", 0.1849, 0.1946, 0.683], ["Zr", 0.2705, 0.7437, 0.6705], ["O", 0.8311, 0.6963, 0.6563], ["O", 0.1543, 0.3214, 0.6561], ["O", 0.3721, 0.6908, 0.9608], ["O", 0.0662, 0.5618, 0.6558], ["O", 0.6688, 0.9667, 0.9052], ["O", 0.5138, 0.1458, 0.7049], ["O", 0.02, 0.0168, 0.6564], ["O", 0.4957, 0.9955, 0.7612], ["O", 0.8655, 0.3649, 0.7717], ["Zr", 0.8826, 0.0779, 0.8107], ["O", 0.4563, 0.4972, 0.8368], ["O", 0.684, 0.3245, 0.657], ["Zr", 0.527, 0.3081, 0.6811], ["O", 0.8371, 0.1783, 0.961], ["O", 0.8147, 0.0626, 0.8547], ["O", 0.4376, 0.9303, 0.6535], ["O", 0.6802, 0.3257, 0.9615], ["Zr", 0.4747, 0.186, 0.8631], ["Zr", 0.6199, 0.473, 0.8215], ["O", 0.172, 0.3168, 0.9596], ["O", 0.0768, 0.6839, 0.9066], ["O", 0.9484, 0.285, 0.8221], ["O", 0.9612, 0.6509, 0.788], ["O", 0.498, 0.0175, 0.9624], ["O", 0.591, 0.4076, 0.8702], ["O", 0.526, 0.4809, 0.658], ["O", 0.4857, 0.2483, 0.8197], ["O", 0.6563, 0.1695, 0.8587], ["O", 0.7774, 0.6246, 0.9612], ["La", 0.9728, 0.3519, 0.6775], ["O", 0.0275, 0.1718, 0.7772], ["Zr", 0.3368, 0.5567, 0.8113], ["Zr", 0.4732, 0.4161, 0.7468], ["Zr", 0.8596, 0.2719, 0.8619], ["O", 0.1117, 0.952, 0.7776], ["O", 0.022, 0.1103, 0.9024], ["O", 0.9925, 0.4998, 0.8553], ["O", 0.4196, 0.9644, 0.8538], ["La", 0.6326, 0.6708, 0.6893], ["La", 0.9719, 0.7971, 0.9378], ["O", 0.1311, 0.0085, 0.7068], ["O", 0.7665, 0.4099, 0.826], ["O", 0.0639, 0.8158, 0.8462]]}, "structure_after_r2scan": {"lattice_angstrom": [[9.567, 5.524, 0.0], [-9.567, 5.524, 0.0], [0.0, 0.0, 45.578]], "sites_fractional": [["Ga", 0.0109, 0.5152, 0.6153], ["Ga", 0.1653, 0.8377, 0.613], ["Ga", 0.9995, 0.0032, 0.6148], ["Ga", 0.1653, 0.333, 0.6156], ["Ga", 0.3435, 0.662, 0.6139], ["Ga", 0.3337, 0.1694, 0.6155], ["Ga", 0.5014, 0.4959, 0.6178], ["Ga", 0.6654, 0.8336, 0.6178], ["Ga", 0.4899, 0.9898, 0.6147], ["Ga", 0.6703, 0.3322, 0.616], ["Ga", 0.8281, 0.6667, 0.6156], ["Ga", 0.8248, 0.1603, 0.6157], ["N", 0.1781, 0.6755, 0.6007], ["N", 0.331, 0.0033, 0.6009], ["N", 0.1664, 0.1676, 0.6012], ["N", 0.3345, 0.4924, 0.6012], ["N", 0.5031, 0.832, 0.6002], ["N", 0.5033, 0.3326, 0.6017], ["N", 0.6623, 0.6659, 0.6021], ["N", 0.8323, 0.9989, 0.6017], ["N", 0.6592, 0.1604, 0.6016], ["N", 0.8369, 0.5033, 0.6023], ["N", 0.9967, 0.8339, 0.601], ["N", 0.9962, 0.3357, 0.6031], ["Ga", 0.1687, 0.6679, 0.5582], ["Ga", 0.3337, 0.0012, 0.5583], ["Ga", 0.1669, 0.1669, 0.5587], ["Ga", 0.3341, 0.4985, 0.5587], ["Ga", 0.5012, 0.8334, 0.5584], ["Ga", 0.5006, 0.3338, 0.5592], ["Ga", 0.6653, 0.6667, 0.5594], ["Ga", 0.8324, 0.9992, 0.559], ["Ga", 0.6654, 0.1658, 0.5589], ["Ga", 0.8336, 0.5005, 0.5591], ["Ga", 0.999, 0.8333, 0.5584], ["Ga", 0.9993, 0.3335, 0.5595], ["N", 0.0, 0.5, 0.5446], ["N", 0.1667, 0.8333, 0.5446], ["N", 0.0, 0.0, 0.5446], ["N", 0.1667, 0.3333, 0.5446], ["N", 0.3333, 0.6667, 0.5446], ["N", 0.3333, 0.1667, 0.5446], ["N", 0.5, 0.5, 0.5446], ["N", 0.6667, 0.8333, 0.5446], ["N", 0.5, 0.0, 0.5446], ["N", 0.6667, 0.3333, 0.5446], ["N", 0.8333, 0.6667, 0.5446], ["N", 0.8333, 0.1667, 0.5446], ["Ga", 0.0, 0.5, 0.5016], ["Ga", 0.1667, 0.8333, 0.5016], ["Ga", 0.0, 0.0, 0.5016], ["Ga", 0.1667, 0.3333, 0.5016], ["Ga", 0.3333, 0.6667, 0.5016], ["Ga", 0.3333, 0.1667, 0.5016], ["Ga", 0.5, 0.5, 0.5016], ["Ga", 0.6667, 0.8333, 0.5016], ["Ga", 0.5, 0.0, 0.5016], ["Ga", 0.6667, 0.3333, 0.5016], ["Ga", 0.8333, 0.6667, 0.5016], ["Ga", 0.8333, 0.1667, 0.5016], ["N", 0.1667, 0.6667, 0.4876], ["N", 0.3333, 1.0, 0.4876], ["N", 0.1667, 0.1667, 0.4876], ["N", 0.3333, 0.5, 0.4876], ["N", 0.5, 0.8333, 0.4876], ["N", 0.5, 0.3333, 0.4876], ["N", 0.6667, 0.6667, 0.4876], ["N", 0.8333, 1.0, 0.4876], ["N", 0.6667, 0.1667, 0.4876], ["N", 0.8333, 0.5, 0.4876], ["N", 0.0, 0.8333, 0.4876], ["N", 1.0, 0.3333, 0.4876], ["Ga", 0.1667, 0.6667, 0.4446], ["Ga", 0.3333, 1.0, 0.4446], ["Ga", 0.1667, 0.1667, 0.4446], ["Ga", 0.3333, 0.5, 0.4446], ["Ga", 0.5, 0.8333, 0.4446], ["Ga", 0.5, 0.3333, 0.4446], ["Ga", 0.6667, 0.6667, 0.4446], ["Ga", 0.8333, 1.0, 0.4446], ["Ga", 0.6667, 0.1667, 0.4446], ["Ga", 0.8333, 0.5, 0.4446], ["Ga", 0.0, 0.8333, 0.4446], ["Ga", 1.0, 0.3333, 0.4446], ["N", 0.0, 0.5, 0.4306], ["N", 0.1667, 0.8333, 0.4306], ["N", 0.0, 0.0, 0.4306], ["N", 0.1667, 0.3333, 0.4306], ["N", 0.3333, 0.6667, 0.4306], ["N", 0.3333, 0.1667, 0.4306], ["N", 0.5, 0.5, 0.4306], ["N", 0.6667, 0.8333, 0.4306], ["N", 0.5, 0.0, 0.4306], ["N", 0.6667, 0.3333, 0.4306], ["N", 0.8333, 0.6667, 0.4306], ["N", 0.8333, 0.1667, 0.4306], ["Ga", 0.0, 0.5, 0.3877], ["Ga", 0.1667, 0.8333, 0.3877], ["Ga", 0.0, 0.0, 0.3877], ["Ga", 0.1667, 0.3333, 0.3877], ["Ga", 0.3333, 0.6667, 0.3877], ["Ga", 0.3333, 0.1667, 0.3877], ["Ga", 0.5, 0.5, 0.3877], ["Ga", 0.6667, 0.8333, 0.3877], ["Ga", 0.5, 0.0, 0.3877], ["Ga", 0.6667, 0.3333, 0.3877], ["Ga", 0.8333, 0.6667, 0.3877], ["Ga", 0.8333, 0.1667, 0.3877], ["N", 0.1667, 0.6667, 0.3736], ["N", 0.3333, 1.0, 0.3736], ["N", 0.1667, 0.1667, 0.3736], ["N", 0.3333, 0.5, 0.3736], ["N", 0.5, 0.8333, 0.3736], ["N", 0.5, 0.3333, 0.3736], ["N", 0.6667, 0.6667, 0.3736], ["N", 0.8333, 1.0, 0.3736], ["N", 0.6667, 0.1667, 0.3736], ["N", 0.8333, 0.5, 0.3736], ["N", 0.0, 0.8333, 0.3736], ["N", 1.0, 0.3333, 0.3736], ["H", 0.3333, 1.0, 0.3512], ["H", 0.1667, 0.1667, 0.3512], ["H", 0.3333, 0.5, 0.3512], ["H", 0.5, 0.8333, 0.3512], ["H", 0.6667, 0.6667, 0.3512], ["H", 0.6667, 0.1667, 0.3512], ["H", 0.8333, 0.5, 0.3512], ["H", 0.0, 0.8333, 0.3512], ["H", 1.0, 0.3333, 0.3512], ["Ga", 0.0032, 0.5008, 0.002], ["Ga", 0.1713, 0.8333, 0.0007], ["Ga", 0.9978, 0.0037, 0.9985], ["Ga", 0.1643, 0.3304, 0.9988], ["Ga", 0.3423, 0.6726, 0.0005], ["Ga", 0.3301, 0.1644, 0.9997], ["Ga", 0.4995, 0.5018, 0.0074], ["Ga", 0.6679, 0.8393, 0.9958], ["Ga", 0.502, 0.0022, 0.0007], ["Ga", 0.6686, 0.3307, 0.0007], ["Ga", 0.8215, 0.6545, 0.999], ["Ga", 0.8318, 0.1654, 0.001], ["N", 0.1714, 0.6668, 0.0145], ["N", 0.3333, 0.0015, 0.0148], ["N", 0.1655, 0.1652, 0.0142], ["N", 0.3308, 0.4989, 0.0141], ["N", 0.5062, 0.8373, 0.0143], ["N", 0.5002, 0.3332, 0.0135], ["N", 0.6648, 0.6716, 0.0138], ["N", 0.8319, 0.9987, 0.0137], ["N", 0.6676, 0.1669, 0.0154], ["N", 0.8343, 0.4981, 0.0149], ["N", 0.9962, 0.83, 0.0113], ["N", 0.0007, 0.3325, 0.0143], ["Ga", 0.1675, 0.667, 0.0572], ["Ga", 0.3336, 0.0002, 0.0571], ["Ga", 0.166, 0.166, 0.0566], ["Ga", 0.3307, 0.4996, 0.0575], ["Ga", 0.502, 0.8345, 0.0566], ["Ga", 0.4999, 0.3313, 0.0575], ["Ga", 0.6686, 0.6703, 0.0572], ["Ga", 0.8328, 0.9993, 0.0564], ["Ga", 0.6669, 0.1662, 0.0574], ["Ga", 0.8336, 0.5, 0.0572], ["Ga", 0.9995, 0.8334, 0.0556], ["Ga", 0.9999, 0.3327, 0.057], ["N", 0.0, 0.5, 0.071], ["N", 0.1667, 0.8333, 0.071], ["N", 0.0, 0.0, 0.071], ["N", 0.1667, 0.3333, 0.071], ["N", 0.3333, 0.6667, 0.071], ["N", 0.3333, 0.1667, 0.071], ["N", 0.5, 0.5, 0.071], ["N", 0.6667, 0.8333, 0.071], ["N", 0.5, 0.0, 0.071], ["N", 0.6667, 0.3333, 0.071], ["N", 0.8333, 0.6667, 0.071], ["N", 0.8333, 0.1667, 0.071], ["Ga", 0.0, 0.5, 0.114], ["Ga", 0.1667, 0.8333, 0.114], ["Ga", 0.0, 0.0, 0.114], ["Ga", 0.1667, 0.3333, 0.114], ["Ga", 0.3333, 0.6667, 0.114], ["Ga", 0.3333, 0.1667, 0.114], ["Ga", 0.5, 0.5, 0.114], ["Ga", 0.6667, 0.8333, 0.114], ["Ga", 0.5, 0.0, 0.114], ["Ga", 0.6667, 0.3333, 0.114], ["Ga", 0.8333, 0.6667, 0.114], ["Ga", 0.8333, 0.1667, 0.114], ["N", 0.1667, 0.6667, 0.128], ["N", 0.3333, 1.0, 0.128], ["N", 0.1667, 0.1667, 0.128], ["N", 0.3333, 0.5, 0.128], ["N", 0.5, 0.8333, 0.128], ["N", 0.5, 0.3333, 0.128], ["N", 0.6667, 0.6667, 0.128], ["N", 0.8333, 1.0, 0.128], ["N", 0.6667, 0.1667, 0.128], ["N", 0.8333, 0.5, 0.128], ["N", 0.0, 0.8333, 0.128], ["N", 1.0, 0.3333, 0.128], ["Ga", 0.1667, 0.6667, 0.1709], ["Ga", 0.3333, 1.0, 0.1709], ["Ga", 0.1667, 0.1667, 0.1709], ["Ga", 0.3333, 0.5, 0.1709], ["Ga", 0.5, 0.8333, 0.1709], ["Ga", 0.5, 0.3333, 0.1709], ["Ga", 0.6667, 0.6667, 0.1709], ["Ga", 0.8333, 1.0, 0.1709], ["Ga", 0.6667, 0.1667, 0.1709], ["Ga", 0.8333, 0.5, 0.1709], ["Ga", 0.0, 0.8333, 0.1709], ["Ga", 1.0, 0.3333, 0.1709], ["N", 0.0, 0.5, 0.185], ["N", 0.1667, 0.8333, 0.185], ["N", 0.0, 0.0, 0.185], ["N", 0.1667, 0.3333, 0.185], ["N", 0.3333, 0.6667, 0.185], ["N", 0.3333, 0.1667, 0.185], ["N", 0.5, 0.5, 0.185], ["N", 0.6667, 0.8333, 0.185], ["N", 0.5, 0.0, 0.185], ["N", 0.6667, 0.3333, 0.185], ["N", 0.8333, 0.6667, 0.185], ["N", 0.8333, 0.1667, 0.185], ["Ga", 0.0, 0.5, 0.2279], ["Ga", 0.1667, 0.8333, 0.2279], ["Ga", 0.0, 0.0, 0.2279], ["Ga", 0.1667, 0.3333, 0.2279], ["Ga", 0.3333, 0.6667, 0.2279], ["Ga", 0.3333, 0.1667, 0.2279], ["Ga", 0.5, 0.5, 0.2279], ["Ga", 0.6667, 0.8333, 0.2279], ["Ga", 0.5, 0.0, 0.2279], ["Ga", 0.6667, 0.3333, 0.2279], ["Ga", 0.8333, 0.6667, 0.2279], ["Ga", 0.8333, 0.1667, 0.2279], ["N", 0.1667, 0.6667, 0.242], ["N", 0.3333, 1.0, 0.242], ["N", 0.1667, 0.1667, 0.242], ["N", 0.3333, 0.5, 0.242], ["N", 0.5, 0.8333, 0.242], ["N", 0.5, 0.3333, 0.242], ["N", 0.6667, 0.6667, 0.242], ["N", 0.8333, 1.0, 0.242], ["N", 0.6667, 0.1667, 0.242], ["N", 0.8333, 0.5, 0.242], ["N", 0.0, 0.8333, 0.242], ["N", 1.0, 0.3333, 0.242], ["H", 0.3333, 1.0, 0.2644], ["H", 0.1667, 0.1667, 0.2644], ["H", 0.3333, 0.5, 0.2644], ["H", 0.5, 0.8333, 0.2644], ["H", 0.6667, 0.6667, 0.2644], ["H", 0.6667, 0.1667, 0.2644], ["H", 0.8333, 0.5, 0.2644], ["H", 0.0, 0.8333, 0.2644], ["H", 1.0, 0.3333, 0.2644], ["O", 0.3239, 0.8014, 0.7096], ["Zr", 0.0596, 0.9789, 0.8726], ["La", 0.852, 0.6052, 0.8717], ["O", 0.7795, 0.4143, 0.9049], ["Zr", 0.3943, 0.5113, 0.8777], ["O", 0.1497, 0.834, 0.6546], ["O", 0.3427, 0.2971, 0.7099], ["O", 0.9954, 0.0092, 0.8314], ["O", 0.7081, 0.9044, 0.7224], ["Zr", 0.8351, 0.0477, 0.9272], ["O", 0.481, 0.7479, 0.8724], ["O", 0.0133, 0.5027, 0.9607], ["O", 0.6193, 0.4487, 0.7151], ["O", 0.2926, 0.384, 0.7769], ["Zr", 0.94, 0.8131, 0.8076], ["Zr", 0.3593, 0.0063, 0.9339], ["O", 0.418, 0.7203, 0.8057], ["Zr", 0.9953, 0.8398, 0.6763], ["O", 0.3524, 0.8354, 0.9144], ["O", 0.3535, 0.6432, 0.654], ["O", 0.3321, 0.1839, 0.6563], ["La", 0.9372, 0.9774, 0.7404], ["O", 0.5395, 0.609, 0.9126], ["La", 0.6049, 0.1853, 0.7876], ["O", 0.0351, 0.2081, 0.7117], ["O", 0.88, 0.2408, 0.9072], ["O", 0.6795, 0.8595, 0.955], ["O", 0.3943, 0.193, 0.7642], ["O", 0.7578, 0.6646, 0.8305], ["La", 0.0635, 0.3611, 0.752], ["O", 0.1283, 0.518, 0.7921], ["Zr", 0.9403, 0.4763, 0.8081], ["O", 0.6503, 0.9975, 0.8121], ["O", 0.4728, 0.171, 0.9084], ["O", 0.8776, 0.7524, 0.7142], ["O", 0.2515, 0.1162, 0.8557], ["La", 0.3245, 0.0007, 0.7326], ["O", 0.2755, 0.5776, 0.9072], ["O", 0.8925, 0.8168, 0.8944], ["O", 0.4977, 0.6018, 0.739], ["O", 0.3213, 0.3375, 0.9048], ["La", 0.5672, 0.4077, 0.9245], ["La", 0.8357, 0.5401, 0.7403], ["O", 0.3255, 0.1625, 0.9592], ["Zr", 0.5073, 0.7672, 0.9227], ["O", 0.8079, 0.8791, 0.7873], ["La", 0.2306, 0.7163, 0.8652], ["Zr", 0.8429, 0.3489, 0.9386], ["O", 0.1778, 0.9972, 0.9126], ["O", 0.238, 0.5078, 0.8519], ["O", 0.7992, 0.1467, 0.6557], ["O", 0.6552, 0.8399, 0.6578], ["Zr", 0.1907, 0.648, 0.9355], ["O", 0.6177, 0.4562, 0.7775], ["Zr", 0.5919, 0.9552, 0.8574], ["La", 0.2334, 0.1598, 0.8017], ["O", 0.187, 0.8249, 0.9604], ["Zr", 0.1837, 0.1902, 0.9314], ["O", 0.9755, 0.4634, 0.7198], ["La", 0.6178, 0.0038, 0.6868], ["La", 0.5657, 0.8235, 0.7658], ["O", 0.9893, 0.0158, 0.9577], ["Zr", 0.1744, 0.1872, 0.6833], ["Zr", 0.2659, 0.7432, 0.6698], ["O", 0.8285, 0.6953, 0.6554], ["O", 0.1466, 0.3153, 0.6559], ["O", 0.3674, 0.6836, 0.9608], ["O", 0.0617, 0.5594, 0.6548], ["O", 0.6544, 0.9566, 0.9047], ["O", 0.5077, 0.1416, 0.7025], ["O", 0.0155, 0.0103, 0.656], ["O", 0.5129, 0.9996, 0.7576], ["O", 0.8379, 0.3567, 0.7722], ["Zr", 0.8619, 0.0691, 0.8137], ["O", 0.4335, 0.4756, 0.8332], ["O", 0.6788, 0.3281, 0.6562], ["Zr", 0.5202, 0.3075, 0.6804], ["O", 0.8304, 0.1715, 0.9605], ["O", 0.8132, 0.073, 0.8582], ["O", 0.4337, 0.9277, 0.653], ["O", 0.6762, 0.3232, 0.9608], ["Zr", 0.453, 0.1726, 0.8636], ["Zr", 0.6066, 0.4655, 0.8219], ["O", 0.1698, 0.3188, 0.9595], ["O", 0.0641, 0.6715, 0.9074], ["O", 0.9084, 0.2743, 0.8222], ["O", 0.9365, 0.6424, 0.7885], ["O", 0.496, 0.0124, 0.9617], ["O", 0.5612, 0.4118, 0.8719], ["O", 0.5205, 0.4802, 0.6576], ["O", 0.4742, 0.2392, 0.821], ["O", 0.6425, 0.1675, 0.8623], ["O", 0.779, 0.6181, 0.9602], ["La", 0.9642, 0.3488, 0.6767], ["O", 0.9958, 0.1577, 0.7785], ["Zr", 0.3023, 0.5261, 0.8099], ["Zr", 0.4564, 0.4067, 0.7469], ["Zr", 0.8461, 0.2834, 0.8641], ["O", 0.0927, 0.9438, 0.7781], ["O", 0.0149, 0.1034, 0.9029], ["O", 0.9909, 0.5079, 0.8539], ["O", 0.4072, 0.96, 0.8554], ["La", 0.6293, 0.6708, 0.6905], ["La", 0.9725, 0.7992, 0.9384], ["O", 0.1234, 0.0005, 0.7069], ["O", 0.7514, 0.4048, 0.8311], ["O", 0.0483, 0.8099, 0.8467]]}, "definitions": "The barrier for holes is the channel's valence edge less the insulator's, and that for electrons is the insulator's conduction edge less the channel's. By our own rule, the glass's valence edge passes over one filled level for every 20 anions, which in oxides usually puts it 0.2 to 0.7 eV under the highest, and with nitrogen can put it further. Its conduction edge passes over up to as many empty levels that are spread over fewer than ten atoms.", "run_times": ["r²SCAN and HSE06 on the channel's crystal (4 atoms): 11 s on 16 vCPUs (Intel Xeon).", "melt, quench and vibrations of the glass with PET-MAD, 6 runs (98 atoms): 708 to 824 s each on 4 vCPUs (Intel Xeon).", "r²SCAN relaxation of the glass in the DFT code, 6 runs (98 atoms): 171 to 575 s each on 16 vCPUs (AMD EPYC, Intel Xeon).", "levels of the glass in the DFT code, once with HSE06 and twice with dielectric-dependent PBE0, 6 runs (98 atoms): 228 to 655 s each on 16 vCPUs (AMD EPYC, Intel Xeon).", "melt and quench of the insulator on the channel with PET-MAD, 10 runs (275 atoms): 872 to 2,039 s each on 16 vCPUs (AMD EPYC, Intel Xeon).", "r²SCAN relaxation of the stack in the DFT code, 10 runs (365 atoms): 329 to 587 s each on 16 vCPUs (AMD EPYC)."]}